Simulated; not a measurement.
{"formula": "Cs2PdBrCl3", "space_group": "Amm2", "property": "band gap", "method": {"name": "HSE06, without phonons or spin–orbit coupling, but for the values that name the coupling", "program": "dft", "known_error": "We have no test on such crystals, and in our tests on nine compounds of Pd, Pt or Ir without moments, none an oxide, fluoride or chloride, HSE06 missed the measured gap by 0.3 eV on average, either way."}, "notes": ["If this gap lies between the filled and the empty d levels of Pd, excitations within that shell can absorb light far below it.", "Coordinates of k are in the reciprocal axes of the conventional cell."], "structure": {"cell": {"a": 4.653, "b": 10.814, "c": 10.285}, "sites": [["Cs", "4d", 0, 0.2401, 0], ["Pd", "2b", 0.5, 0, 0.2523], ["Br", "2b", 0.5, 0, 0.4901], ["Cl", "2b", 0.5, 0, 0.0252], ["Cl", "4e", 0.5, 0.2145, 0.2516]], "relaxed_in": "r²SCAN+rVV10", "starting_structure": "a calculated one from the Open Quantum Materials Database"}, "values": {"band_gap_eV": 3.09, "gap_type": "direct", "valence_top_at": "zone-boundary point k = (0, 1, 0)", "conduction_bottom_at": "zone-boundary point k = (0, 1, 0)", "least_direct_gap_eV": 3.09, "band_gap_with_spin_orbit_eV": 3.0}, "ground_state": {"method": "r²SCAN+rVV10", "program": "dft", "energy_above_hull_meV_per_atom": 12, "band_gap_eV": 1.82, "magnetic_order": "none"}, "notes_on_the_results": {"notes": ["The gap with spin–orbit coupling is HSE06's, less the 0.09 eV that the coupling takes from the gap in r²SCAN on this structure."]}, "run_times": {"this_property": ["HSE06 single point with band energies (7 atoms, 45 k-points, bands at 5 k-points): 9 s on 16 vCPUs (AMD EPYC).", "r²SCAN single point, 2 runs (7 atoms): 16 s (45 k-points) and 31 s (144 k-points) on 4 vCPUs (Intel Xeon).", "r²SCAN single point with band energies, 2 runs (7 atoms, 45 k-points): 14 s (bands at 4 k-points) and 32 s (bands at 46 k-points) on 4 vCPUs (Intel Xeon).", "r²SCAN+SOC single point with band energies (7 atoms, 45 k-points, with a search for the band edges over many further k-points): 12 s on 16 vCPUs (AMD EPYC).", "Together these used 12 vCPU-minutes.", "Of these, the runs added for a study of the band edges with spin–orbit coupling (methods run: r²SCAN, r²SCAN+SOC) used 9.4 vCPU-minutes.", "A calculation may also rest on runs that weren't added for it."]}}